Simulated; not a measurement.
{"material": "BiTeBr (Br–Bi–Te from the bottom) on BiTeBr (Te–Bi–Br from the bottom), antiparallel", "series": ["One layer on BiTeBr (Te–Bi–Br from the bottom), antiparallel, on a common lattice: the upper layer changes", "BiTeBr (Br–Bi–Te from the bottom) on one layer, antiparallel, on a common lattice: the lower layer changes", "Bilayers of one compound, octahedral (T), in which one layer is the mirror image of the other: the compound changes"], "method": "Plane-wave PAW DFT in VASP, with static nuclei and a dipole correction, for a free-standing stack. It's relaxed in r²SCAN+rVV10 at 380 eV and 9×9 k-points, and again in each of rev-vdW-DF2, optB86b-vdW and LDA, on that method's own lattice. The lattice is the lone layer's. HSE06-D3(BJ) gives single points on the r²SCAN+rVV10 structures, at 350 eV and 6×6 k-points. Levels are generalised Kohn–Sham ones, on the mesh and the lines of symmetry, or for HSE06 on its mesh and at the main method's edges and valleys. Spin–orbit coupling is left out unless it's named, and starts with spin were tried in r²SCAN+rVV10. Each layer's type of structure is assumed, and it may never have been made in that form. The whole upper layer is shifted along the cell's long diagonal, and at each shift only its mean place in the plane is held. Each stacking keeps its symmetry, which in the hollows is threefold. Barriers and stresses are read from a Fourier series through those energies and slopes. Real bilayers switch by moving their walls, so the barrier gives no coercive field. The FFT grids are set by hand, so that compared runs share them, and VASP warns wherever one is under its accurate size.", "definitions": "In the eclipsed stacking the facing anions lie over each other, and the hollow ones are a third and two thirds of the cell's long diagonal from it. A stacking's letters are its planes' sites from the bottom, with capitals for the anions and a space between layers. Two layers are parallel if the sites run the same way from the first plane of each to its second. The binding energy is against the layers alone on the same lattice, per area of one interface, and a spacing is between the facing planes of atoms. The potential's step is the electrostatic potential in the vacuum above less that below, and so is positive where the dipole points up. An electron's vacuum level is that much higher below than above. The polarisation is the dipole per area, which is ε₀ times the step. The moved electrons are those that cross the middle of a gap as the layers are put together.", "known_errors": ["Against measurements, r²SCAN+rVV10's mean absolute error, as a share of their mean, is 16% for the steps of BN's and four dichalcogenides' parallel stacks of 2 to 6 layers (chiefly Wang et al., arXiv:2108.07659, and Cao et al., arXiv:2407.20303; 14 values, mostly too low; 18% in changes between like cases, with 13 of 16 the right way; mark met); 2.8% for a BN bilayer's steps up to 1.7 GPa (arXiv:2609.30491; 5 values, mostly too high; 13% in changes between like cases, with 10 of 10 the right way; mark met); 6% for the splittings at K between the layers of WSe₂ (2 values; 36% in changes between like cases, with 1 of 1 the right way; mark met); 7% for bilayers' shear modes (10 values, mostly too low; 29% in changes between like cases, with 4 of 4 the right way; mark met); 6% for their breathing modes (7 values, mostly too low; 48% in changes between like cases, with 5 of 5 the right way; mark met); 51% for a shear wall's width in WS₂ (Weston et al., arXiv:1911.12664, who don't define it; 1 value, too high; mark missed); 0.3% for hexagonal layers' lattice constants, against their bulk crystals' (11 values, mostly too high; 2.2% in changes between like cases, with 53 of 53 the right way; mark met); 1.6% for the distances between layers' middles, against their bulk crystals' (13 values, mostly too high; 3.4% in changes between like cases, with 67 of 67 the right way; mark met). The marks are our own, and were set beforehand.", "Barriers and binding energies weren't checked against measurements. In an early sample of these bilayers, the bridge's energy differs from the RPA's by 6% (40 cases, and 30% at worst) in r²SCAN+rVV10, and by 77% (40 cases, mostly above, and 124% at worst) in HSE06-D3(BJ). Neither the RPA nor HSE06-D3(BJ) has its own spacings, on which that energy depends steeply.", "The LDA has no long-range dispersion. Its binding energies in an early sample of bilayers differ from r²SCAN+rVV10's by 34% (144 cases, mostly below, and 50% at worst).", "In an early sample, Quantum ESPRESSO differs from VASP by 7% (47 cases, mostly below, and at worst −9.9 against +1.9 mV) in the step, and 11% (56 cases, mostly below, and 18% at worst) in the bridge's energy. Each such percentage is the sum of the differences' sizes over the sum of the values'. A later case can differ by more than the sample's worst.", "A Janus layer's own step differs between the codes through Quantum ESPRESSO's potentials, which were made for PBE. In one MoSSe layer its step is 11% under VASP's with PseudoDojo's and 5% over with SG15's, while harder potentials move VASP's by under 2%.", "Band edges and gaps weren't checked against measurements. These methods' gaps, HSE06's included, are usually under a free layer's quasiparticle gap.", "That coupling would move an edge on those atoms by tenths of an eV, and usually narrow the gap."], "layers_from_the_bottom": [{"layer": "BiTeBr (Te–Bi–Br from the bottom)", "structure": "octahedral (T)", "r²SCAN+rVV10": {"own_lattice_constant_A": 4.276, "strain_percent": 0.0, "size_of_its_own_step_V": 0.798}}, {"layer": "BiTeBr (Br–Bi–Te from the bottom)", "structure": "octahedral (T)", "r²SCAN+rVV10": {"own_lattice_constant_A": 4.276, "strain_percent": 0.0, "size_of_its_own_step_V": 0.798}}], "symmetry": "The two hollow stackings are each other's mirror images, with the same energy and opposite dipoles. So only the first is listed, and the bridge and the eclipsed stacking have no vertical dipole.", "lattice_constant_A": {"r²SCAN+rVV10": 4.276, "rev-vdW-DF2": 4.279, "optB86b-vdW": 4.265, "LDA": 4.211}, "binding_energy_in_the_lower_hollow_meV_per_A2": {"r²SCAN+rVV10": 11.82, "LDA": 8.45}, "stackings": {"first hollow": {"sites": "AbC AcB", "spacing_A": {"r²SCAN+rVV10": 2.984, "rev-vdW-DF2": 2.942, "optB86b-vdW": 2.951, "LDA": 2.768}, "potential's_step_mV": {"r²SCAN+rVV10": -17.0, "rev-vdW-DF2": -9.0, "optB86b-vdW": -8.7, "LDA": -14.9, "HSE06-D3(BJ)": -16.5}, "upward_force_left_on_the_upper_layer_eV_per_A_per_cell": {"HSE06-D3(BJ)": -0.062}, "electrons_moved_up_1e12_per_cm2": {"r²SCAN+rVV10": [0.33]}, "rise_of_the_mean_potential_at_the_atoms_between_the_layers_mV": {"r²SCAN+rVV10": -17.8, "rev-vdW-DF2": -10.5, "optB86b-vdW": -10.2, "LDA": -16.8, "HSE06": -16.8}, "shear_mode_of_rigid_layers_per_cm": {"r²SCAN+rVV10": 12.0, "rev-vdW-DF2": 12.0, "optB86b-vdW": 12.0, "LDA": 13.2}, "breathing_mode_of_rigid_layers_per_cm": {"r²SCAN+rVV10": 21.6, "rev-vdW-DF2": 21.4, "optB86b-vdW": 21.5, "LDA": 23.7}, "gap_eV": {"r²SCAN+rVV10": 1.848, "rev-vdW-DF2": 1.52, "optB86b-vdW": 1.559, "LDA": 1.451, "HSE06": 2.139}, "valence_and_conduction_edges_against_the_vacuum_above_eV": {"r²SCAN+rVV10": [-5.945, -4.098], "rev-vdW-DF2": [-5.847, -4.327], "optB86b-vdW": [-5.795, -4.236], "LDA": [-5.82, -4.37], "HSE06": [-6.127, -3.988]}, "their_places": {"r²SCAN+rVV10": ["0.20 of the way from Γ to K, with 42% and 58% on the layers from the bottom", "Γ, with 55% and 45% on the layers from the bottom"], "HSE06": ["0.20 of the way from Γ to K, with 42% and 58% on the layers from the bottom", "Γ, with 55% and 45% on the layers from the bottom"]}}, "bridge": {"sites": "midway between the hollows", "energy_over_the_first_hollow_meV_per_cell": {"r²SCAN+rVV10": 18.77, "LDA": 19.29, "HSE06-D3(BJ)": 26.28}, "spacing_A": {"r²SCAN+rVV10": 3.144, "LDA": 2.943}, "upward_force_left_on_the_upper_layer_eV_per_A_per_cell": {"HSE06-D3(BJ)": -0.06}}, "eclipsed": {"sites": "AbC CbA", "energy_over_the_first_hollow_meV_per_cell": {"r²SCAN+rVV10": 76.88, "LDA": 66.86, "HSE06-D3(BJ)": 111.62}, "spacing_A": {"r²SCAN+rVV10": 3.774, "rev-vdW-DF2": 3.723, "optB86b-vdW": 3.71, "LDA": 3.586}, "upward_force_left_on_the_upper_layer_eV_per_A_per_cell": {"HSE06-D3(BJ)": -0.048}}}, "sliding_between_the_hollows": {"change_in_the_step_from_the_first_to_the_second_mV": {"r²SCAN+rVV10": 34.1, "rev-vdW-DF2": 18.1, "optB86b-vdW": 17.3, "LDA": 29.8, "HSE06-D3(BJ)": 33.0}, "half_the_change_in_polarisation_pC_per_m": {"r²SCAN+rVV10": 0.151, "rev-vdW-DF2": 0.08, "optB86b-vdW": 0.077, "LDA": 0.132, "HSE06-D3(BJ)": 0.146}, "methods_agree_on_that_change's_sign": "yes", "barrier_from_the_lower_hollow_meV_per_cell": {"r²SCAN+rVV10": 18.77, "LDA": 19.29}, "barrier_from_the_lower_hollow_meV_per_A2": {"r²SCAN+rVV10": 1.185, "LDA": 1.256}, "largest_shear_stress_out_of_the_lower_hollow_MPa": {"r²SCAN+rVV10": 246.0, "LDA": 271.0}}, "lone_wall_between_opposite_domains": {"model": "These are worked out from each method's sliding curve and the layer's stiffness, by the continuum Frenkel–Kontorova model of two flat sheets that share the strain, and not from a cell with a wall in it. A shear wall runs along the slip, and a tensile one across it. The width is the slip over its steepest gradient.", "layer's_C11_and_C12_N_per_m": {"r²SCAN+rVV10": [32.3, 8.6], "rev-vdW-DF2": [29.4, 7.7], "optB86b-vdW": [29.7, 8.0], "LDA": [30.6, 8.3]}, "shear_wall's_energy_eV_per_nm": {"r²SCAN+rVV10": 0.496, "rev-vdW-DF2": 0.474, "optB86b-vdW": 0.481, "LDA": 0.493}, "shear_wall's_width_nm": {"r²SCAN+rVV10": 3.09, "rev-vdW-DF2": 2.94, "optB86b-vdW": 2.88, "LDA": 2.86}, "tensile_wall's_energy_eV_per_nm": {"r²SCAN+rVV10": 0.818, "rev-vdW-DF2": 0.781, "optB86b-vdW": 0.795, "LDA": 0.816}, "tensile_wall's_width_nm": {"r²SCAN+rVV10": 5.09, "rev-vdW-DF2": 4.84, "optB86b-vdW": 4.77, "LDA": 4.74}}, "r²SCAN+rVV10_along_the_long_diagonal": {"shift_from_the_eclipsed_stacking_A": [0.0, 1.234, 2.469, 3.086, 3.703], "energy_meV_per_cell": [76.88, 52.59, 0.0, 11.1, 18.77], "spacing_A": [3.774, 3.469, 2.984, 3.072, 3.144], "potential's_step_mV": [0.0, -2.6, -17.0, -10.8, 0.0]}, "r²SCAN+rVV10_structure_in_the_first_hollow": {"cell_A": [[3.7034, -2.1382, 0.0], [3.7034, 2.1382, 0.0], [0.0, 0.0, 25.0]], "fractional_positions": {"Te": "0.0000 0.0000 0.2971; 0.3333 0.3333 0.7028", "Bi": "0.3333 0.3333 0.3674; 0.6667 0.6667 0.6326", "Br": "0.6667 0.6667 0.4403; 0.0000 0.0000 0.5597"}}, "run_times": ["r²SCAN+rVV10 relaxation in VASP, 7 runs (3 to 6 atoms): 66 to 396 s each on 8 vCPUs (AMD EPYC, Intel Xeon).", "r²SCAN+rVV10 relaxation in VASP, 4 runs (6 atoms): 295 to 491 s each on 16 vCPUs (AMD EPYC, Intel Xeon).", "r²SCAN+rVV10 single point and bands in VASP (6 atoms): 186 s on 16 vCPUs (Intel Xeon).", "r²SCAN+rVV10 single points in VASP (6 atoms): 548 s on 8 vCPUs (AMD EPYC).", "rev-vdW-DF2 relaxation in VASP, 9 runs (3 to 6 atoms): 43 to 674 s each on 8 vCPUs (AMD EPYC).", "rev-vdW-DF2 single point and bands in VASP (6 atoms): 115 s on 8 vCPUs (AMD EPYC).", "rev-vdW-DF2 single point and bands with spin–orbit coupling in VASP (6 atoms): 477 s on 16 vCPUs (AMD EPYC).", "rev-vdW-DF2 single points in VASP (6 atoms): 351 s on 8 vCPUs (Intel Xeon).", "optB86b-vdW relaxation in VASP, 9 runs (3 to 6 atoms): 50 to 416 s each on 8 vCPUs (AMD EPYC, Intel Xeon).", "optB86b-vdW single point and bands in VASP (6 atoms): 128 s on 8 vCPUs (AMD EPYC).", "optB86b-vdW single points in VASP (6 atoms): 246 s on 8 vCPUs (AMD EPYC).", "LDA relaxation in VASP, 9 runs (3 to 6 atoms): 17 to 529 s each on 8 vCPUs (AMD EPYC).", "LDA single point and bands in VASP (6 atoms): 110 s on 8 vCPUs (AMD EPYC).", "LDA single points in VASP (6 atoms): 156 s on 8 vCPUs (Intel Xeon).", "HSE06-D3(BJ) single point in VASP, 3 runs (6 atoms): 210 to 435 s each on 32 vCPUs (AMD EPYC, Intel Xeon).", "r²SCAN+rVV10 single points with spin in VASP (6 atoms): 594 s on 8 vCPUs (AMD EPYC).", "r²SCAN+rVV10 single points of the layers, together and alone, in VASP (6 atoms): 265 s on 8 vCPUs (AMD EPYC)."]}